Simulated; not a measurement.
{"formula": "Pd2As2O7", "space_group": "C2/m", "property": "elastic stiffness", "method": {"name": "r²SCAN, from the stresses under strains of about 1% with the atoms relaxed, at 0 K", "program": "dft", "known_error": "In our tests of r²SCAN on semiconductors and insulators without moments, the bulk modulus was typically 6% from the measured one (167 crystals), and the shear modulus 4%, mostly too high (57)."}, "notes": ["The constants are the independent ones, in Voigt's notation, with x along a and y in the plane of a and b.", "The first three moduli are a polycrystal's, as Hill's means of Reuss's and Voigt's bounds, and they give the sound speeds and the Debye temperature. The hydrostatic bulk modulus is a single crystal's, in the limit of zero pressure. The minimum conductivity is Cahill's estimate of what vibrations alone would carry in the same solid fully disordered, at high temperature, and isn't the crystal's.", "An elastically stable crystal can still have unstable vibrations."], "caution": "Some of these results are doubtful; see the notes after them.", "values": {"bulk_modulus_GPa": 58.9, "shear_modulus_GPa": 29.4, "young_modulus_GPa": 75.6, "poisson_ratio": 0.29, "elastically_stable": true, "elastic_constants_GPa": {"C11": 87.7, "C12": 48.2, "C13": 57.6, "C22": 217, "C23": 70.5, "C33": 84.3, "C44": 58.8, "C55": 48.8, "C66": 31.7, "C15": 30.9, "C25": 42.3, "C35": 47.5, "C46": 34.6}, "density_g_per_cm3": 5.06, "hydrostatic_bulk_modulus_GPa": 35.4, "bulk_modulus_bounds_GPa": [35.4, 82.4], "shear_modulus_bounds_GPa": [16.8, 42.0], "universal_anisotropy_index": 8.8, "bulk_over_shear_modulus": 2.0, "young_moduli_along_x_y_z_GPa": [48.2, 157, 24.5], "linear_compressibilities_along_x_y_z_per_TPa": [5.74, 1.45, 21.0], "longitudinal_sound_speed_km_per_s": 4.4, "transverse_sound_speed_km_per_s": 2.41, "mean_sound_speed_km_per_s": 2.69, "debye_temperature_K": 331, "minimum_lattice_thermal_conductivity_W_per_m_K": 0.88}, "structure": {"cell": {"a": 8.727, "b": 8.612, "c": 4.568, "beta": 114.94}, "sites": [["Pd", "4g", 0, 0.3167, 0], ["As", "4i", 0.1735, 0, 0.4118], ["O", "2c", 0, 0, 0.5], ["O", "4i", 0.3447, 0, 0.7783], ["O", "8j", 0.1795, 0.1599, 0.2104]], "relaxed_in": "r²SCAN", "starting_structure": "a calculated one from the Alexandria database"}, "ground_state": {"method": "r²SCAN", "program": "dft", "energy_above_hull_meV_per_atom": 105, "magnetic_order": "none"}, "notes_on_the_results": {"notes": ["The crystal is so anisotropic that its polycrystal's moduli are only a rough guide.", "The remaining notes are on the crystal's structure and ground state.", "Another structure of this formula, one built by analogy with a form of Pd₂P₂O₇, in space group C2/c, lies 52 meV per atom below the crystal.", "In our tests on compounds of Rh, Ir, Pd, Pt or Au with oxygen or a halogen, so narrow a gap in r²SCAN was typically 45 to 65% narrower than HSE06's, which may itself be too wide."]}, "run_times": {"this_property": ["r²SCAN relaxation in a fixed cell for the elastic constants, 9 runs (11 atoms, 120 k-points): from 14 s (2 steps) to 26 s (5 steps) on 16 vCPUs (Intel Xeon), summing to 2.9 min."]}}